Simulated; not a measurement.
{"formula": "Ca6Pd2Ga", "space_group": "Immm", "property": "orbital make-up of the electronic states", "method": {"name": "r²SCAN, with Löwdin's projections of the states", "program": "our DFT code", "known_error": "In our tests on 61 crystals, our DFT code and VASP agreed within 0.05 eV on a centre and 1 point on a share nine times in ten, but another choice of orbitals often changes a share by 10 to 60% of itself, and typically moves a centre by 0.1 eV, or by 0.3 for an early metal's d and 0.7 for a metal's p."}, "notes": ["Our DFT code projects the states on free atoms' orbitals, made orthogonal by Löwdin's method, and our own script averages over energy, so counts and shares are approximate.", "A shell's centre is the mean energy of the middle 80% of its filled states, over all its element's atoms, and its marks are the means around their 10% and 90% points. Its count includes its share of the bonds, so a formally empty shell has one too.", "Energies are from the Fermi level, and states are counted down to −12 eV, or −17 for Ga 4s and Ga 4p. A shell may have gaps between its marks, so its centre is a mean and needn't be a level. Weight in a distant band can pull a mark far out, and the centre too.", "Densities of states are of both spins, and are converged to about 5%, except beside narrow peaks and in dips. Those at the Fermi level are averaged over about 0.1 eV, so beside a steep edge they take in its tail.", "The rest of the states lies in shells that aren't named, such as most elements' outer s, or in no orbital, as between the atoms. Most metals' empty p shells aren't projected on, so their neighbours' counts and shares take in part of that weight.", "The empty d shell of Ca is projected on for the shares, and not for the counts.", "The d shell of Ca is wide enough to take in part of the neighbours' states, so its weight at the Fermi level can be too high."], "caution": "The crystal's structure or ground state is in some doubt; see the notes after the results.", "structure": {"cell": {"a": 9.607, "b": 9.806, "c": 10.91}, "sites": [["Ca", "8l", 0, 0.3125, 0.2454], ["Ca", "8m", 0.1828, 0, 0.1588], ["Ca", "8n", 0.2878, 0.3243, 0], ["Pd", "4g", 0, 0.1989, 0], ["Pd", "4i", 0, 0, 0.3705], ["Ga", "2b", 0, 0.5, 0.5], ["Ga", "2d", 0.5, 0, 0.5]], "relaxed_in": "r²SCAN", "starting_structure": "a calculated one from the Alexandria database"}, "values": {"filled_shells": {"Pd 4d": {"electrons_per_atom": 9.7, "centre_eV": -3.03, "lower_mark_eV": -3.4, "upper_mark_eV": -2.4}, "Ga 4s": {"electrons_per_atom": 1.7, "centre_eV": -5.63, "lower_mark_eV": -6.5, "upper_mark_eV": -2.2}, "Ga 4p": {"electrons_per_atom": 3.4, "centre_eV": -1.19, "lower_mark_eV": -3.0, "upper_mark_eV": -0.2}}, "states_at_the_fermi_level_per_eV_per_atom": 0.58, "mean_states_per_eV_per_atom_in_ranges_from_the_fermi_level": {"−1.5 to 0 eV": 0.53, "−0.3 to 0 eV": 0.64, "0 to 0.3 eV": 0.53, "0 to 1.5 eV": 0.75}, "shares_at_the_fermi_level_percent": {"Ca 3d": 52, "Ga 4p": 15, "Pd 4d": 4, "the rest": 29}, "states_at_the_fermi_level_per_eV_per_atom_of_its_element": {"Ca 3d": 0.45, "Pd 4d": 0.093, "Ga 4s": 0.025, "Ga 4p": 0.78}}, "ground_state": {"method": "r²SCAN", "program": "our DFT code", "energy_above_hull_meV_per_atom": 44, "magnetic_order": "ferromagnetic"}, "notes_on_the_results": {"notes": ["Within 1.5 eV of the Fermi level the density of states, per eV and atom and averaged over about 0.1 eV, is highest (1.18) at +1.30 eV. Within 1.5 eV of the Fermi level it is lowest (0.43) at −0.95 eV.", "The remaining notes are on the crystal's structure and ground state.", "DFT often gives a metal weak moments that the real one lacks, so this one's may not be real."]}, "run_times": {"this_property": ["Our DFT code, r²SCAN single point with density of states, 4 runs (18 atoms, 5×5×5 k-mesh, 10×10×10 k-mesh for the density of states, spin-polarised): 2.4 to 5.9 min each on 16 vCPUs, summing to 16 min.", "Of these, the runs added for the analysis of the shells (methods run: r²SCAN) used 2.2 vCPU-hours.", "Of these, the runs added for the analysis of the Fermi level (methods run: r²SCAN) used 1.9 vCPU-hours.", "A calculation may also rest on runs that weren't added for it."]}}